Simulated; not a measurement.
{"formula": "Ag2InAlTe4", "space_group": "I-4", "property": "Seebeck coefficient against doping and temperature", "of": {"carriers": "holes"}, "method": {"name": "Boltzmann equation at a constant relaxation time, on r²SCAN's bands with spin–orbit coupling and without rVV10", "program": "The DFT code and BoltzTraP2 26.3.1", "known_error": "In our tests on 18 doped crystals with gaps under 1 eV in r²SCAN, it missed 76 measured coefficients by 24 μV/K in the median, and nine in ten by under 100."}, "notes": ["BoltzTraP2 interpolated the bands from 222 k-points that symmetry leaves distinct, and misses further points near the edges by about 1 meV.", "Each mass is that of one parabolic band with as many holes and the same conductivity or Seebeck coefficient.", "The values without an axis are for grains of all orientations side by side.", "While one sign of carrier conducts, the coefficient depends on how the relaxation time changes with energy, and not on its length. The second set of values has scattering in proportion to the density of states, which in doped crystals missed measurements by more, nearly always falling short, and sometimes had the wrong sign.", "The highest power factor is sought among the dopings of 10¹⁷ to 10²¹ per cm³ that give the coefficient the carriers' own sign, and leave the Fermi level within 0.5 eV of the gap.", "Doping only moves the Fermi level in the static crystal's bands, which is crude at 10²¹ per cm³. Phonon drag and polarons are left out, and whether the crystal can be so doped or so heated isn't calculated.", "The remaining notes are on the crystal's structure and ground state.", "r²SCAN+rVV10 puts Cu's and Ag's filled d levels too high, so such a compound's gap is typically 0.6 to 1.1 eV too narrow, and can close.", "With spin–orbit coupling a gap in r²SCAN+rVV10 is usually too narrow, so it needn't be nearer the real one than the gap without."], "caution": "Some of these results are doubtful; see the notes after them.", "values": {"net_doping_per_cm3": [1e+18, 1e+19, 1e+20, 1e+21], "seebeck_coefficient_microvolt_per_K": {"300 K": [450, 265, 119, 37], "600 K": [575, 379, 198, 72], "900 K": [616, 444, 255, 102]}, "seebeck_coefficient_with_scattering_by_density_of_states_microvolt_per_K": {"300 K": [343, 167, 64, 6], "600 K": [476, 283, 121, 15], "900 K": [242, 348, 170, 31]}, "seebeck_coefficient_by_axis_microvolt_per_K": {"a": {"300 K": [467, 278, 120, 36], "600 K": [579, 382, 199, 69], "900 K": [615, 444, 253, 97]}, "c": {"300 K": [426, 245, 116, 39], "600 K": [567, 372, 198, 78], "900 K": [620, 445, 258, 110]}}, "conductivity_over_relaxation_time_1e18_per_ohm_m_s": {"300 K": [0.05, 0.48, 4.5, 34], "600 K": [0.044, 0.44, 4.2, 32], "900 K": [0.04, 0.39, 3.7, 29]}, "conductivity_over_relaxation_time_by_axis_1e18_per_ohm_m_s": {"a": {"300 K": [0.045, 0.45, 4.4, 33], "600 K": [0.042, 0.42, 4.1, 31], "900 K": [0.039, 0.38, 3.6, 28]}, "c": {"300 K": [0.061, 0.56, 4.5, 36], "600 K": [0.047, 0.46, 4.3, 34], "900 K": [0.042, 0.41, 3.9, 32]}}, "undoped_seebeck_coefficient_microvolt_per_K": {"600 K": -516, "900 K": -327}, "undoped_seebeck_coefficient_with_scattering_by_density_of_states_microvolt_per_K": {"600 K": -790, "900 K": -523}, "undoped_seebeck_coefficient_by_axis_microvolt_per_K": {"a": {"600 K": -530, "900 K": -342}, "c": {"600 K": -487, "900 K": -297}}, "undoped_conductivity_over_relaxation_time_1e18_per_ohm_m_s": {"600 K": 0.00031, "900 K": 0.012}, "undoped_conductivity_over_relaxation_time_by_axis_1e18_per_ohm_m_s": {"a": {"600 K": 0.00031, "900 K": 0.013}, "c": {"600 K": 0.00031, "900 K": 0.012}}, "undoped_carriers_of_each_sign_per_cm3": {"600 K": 1300000000000000.0, "900 K": 6.6e+16}, "fermi_level_below_the_valence_band_top_eV": {"300 K": [-0.06, 0.0, 0.1, 0.33], "600 K": [-0.2, -0.08, 0.07, 0.31], "900 K": [-0.36, -0.18, 0.01, 0.28]}, "conductivity_mass_in_electron_masses": {"300 K": [0.56, 0.58, 0.63, 0.83], "600 K": [0.64, 0.65, 0.68, 0.88], "900 K": [0.73, 0.73, 0.75, 0.97]}, "seebeck_mass_in_electron_masses": {"300 K": [0.72, 0.77, 0.96, 1.2], "600 K": [0.94, 0.95, 1.0, 1.2], "900 K": [1.1, 1.1, 1.1, 1.2]}, "highest_power_factor_over_relaxation_time_1e10_W_per_m_K2_s": {"300 K": 6.3, "600 K": 19, "900 K": 33}, "doping_at_that_power_factor_per_cm3": {"300 K": 1e+20, "600 K": 3e+20, "900 K": 5e+20}, "seebeck_coefficient_at_that_power_factor_microvolt_per_K": {"300 K": 105, "600 K": 121, "900 K": 141}, "gap_of_these_bands_eV": 0.94}, "structure": {"cell": {"a": 6.407, "c": 12.401}, "sites": [["Ag", "2a", 0, 0, 0], ["Ag", "2c", 0, 0.5, 0.25], ["In", "2b", 0, 0, 0.5], ["Al", "2d", 0, 0.5, 0.75], ["Te", "8g", 0.2374, 0.2584, 0.8693]], "relaxed_in": "r²SCAN+rVV10", "starting_structure": "a calculated one, made by putting other elements into a structure from the Materials Project or the Crystallography Open Database and relaxing it with the learned potential PET-OMat"}, "ground_state": {"method": "r²SCAN+rVV10", "program": "dft", "energy_above_hull_meV_per_atom": 0, "magnetic_order": "none"}, "notes_on_the_results": {"notes": ["The undoped crystal's own electrons and holes change the coefficient by 10 μV/K or more up to 10¹⁸ per cm³ at 900 K, and the second set's often at heavier doping and lower temperature too. Those values hang on the gap, and on giving electrons and holes the same relaxation time. r²SCAN usually makes a gap too narrow. HSE06 gives these bands a gap of 1.32 eV.", "The bands have a gap of 0.94 eV, against a gap of 1.12 eV without spin–orbit coupling.", "Within 0.3 eV of their top, the valence bands have maxima at Γ (one valley) and at Γ (one valley, 0.06 eV lower).", "The undoped values hang on the gap, and the coefficient above all on the assumption that electrons and holes have the same relaxation time. At 600 and 900 K they hold only for a perfect crystal, since a real one's defects can outnumber so few carriers. At 300 K the gap is too wide for the sums to give them."]}, "run_times": {"this_property": ["r²SCAN single point, 2 runs (8 atoms): 15 s (36 k-points) and 30 s (144 k-points) on 4 vCPUs (Intel Xeon).", "r²SCAN single point with band energies, 2 runs (8 atoms, 36 k-points): 8 s (bands at 3 k-points) and 37 s (bands at 49 k-points) on 4 vCPUs.", "r²SCAN+SOC single point with band energies, 4 runs (8 atoms, 36 k-points): from 19 s (bands at 24 k-points) to 47 s (bands at 112 k-points) on 16 vCPUs (AMD EPYC), summing to 2.2 min.", "BoltzTraP2, band interpolation and Boltzmann transport (8 atoms, 12 bands, 222 irreducible k-points): 10 s on 4 vCPUs (AMD EPYC).", "BoltzTraP2, band interpolation and search for valleys (8 atoms, 12 bands, 222 irreducible k-points): 8 s on 4 vCPUs (AMD EPYC).", "Together these used 42 vCPU-minutes."]}}